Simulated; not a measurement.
{"formula": "La2CoSnO6", "space_group": "C2/m", "property": "orbital make-up of the electronic states", "method": {"name": "r²SCAN+U (U = 2.3 eV on Co), with Löwdin's projections of the states", "program": "our DFT code", "known_error": "In our tests on eleven compounds of Cr to Ni, VASP's U, which acts on other orbitals than our DFT code's, gave the d states 1 to 9 points more of the valence edge, in one made the lowest empty state another band's, and moved the d states' centre up by up to 0.4 eV and the anion's p down by up to 0.6 in the five where those were compared, while another choice of orbitals often changes a share by 10 to 60% of itself."}, "notes": ["Our DFT code projects the states on free atoms' orbitals, made orthogonal by Löwdin's method, and our own script averages over energy, so counts and shares are approximate.", "A shell's centre is the mean energy of the middle 80% of its filled states, over all its element's atoms, and its marks are the means around their 10% and 90% points. Its count includes its share of the bonds, so a formally empty shell has one too.", "What a shell has below the lowest energy that is counted, as in the 2s bands of N, O and F, is left out, so its count can be short.", "Energies are from the valence-band top, and states are counted down to −12 eV, or −17 for Sn 5s. A shell may have gaps between its marks, so its centre is a mean and needn't be a level. Weight in a distant band can pull a mark far out, and the centre too.", "The U lowers the filled states of the shell that it acts on and raises the empty ones, so these figures depend on its size.", "The shares of the highest filled and the lowest empty state are means over any states that are degenerate with them. Those within 0.3 eV can differ, since a flatter band nearby can outweigh that state.", "The rest of the states lies in shells that aren't named, such as most elements' outer s, or in no orbital, as between the atoms. Most metals' empty p shells aren't projected on, so their neighbours' counts and shares take in part of that weight.", "The d shell of La is wide enough to take in part of the neighbours' states, so its weight in the filled states can be too high.", "The f shell of La is empty in the free atom, so its count is mixed in from other states, and its weight in the filled states depends much on the projection.", "r²SCAN puts the empty f levels of La too low, so their share of the lowest empty states can be too high.", "These states are calculated without spin–orbit coupling, which would split Sn 5p.", "The remaining notes are on the crystal's structure and ground state.", "In our tests on oxides, the gap in r²SCAN with a U missed measured ones by 0.5 eV on average, and was about as often too wide as too narrow.", "r²SCAN+U can choose the wrong magnetic order, or give one to a crystal that really has none."], "caution": "The crystal's structure or ground state is in some doubt; see the notes after the results.", "values": {"filled_shells": {"La 5d": {"electrons_per_atom": 1.2, "centre_eV": -3.21, "lower_mark_eV": -5.2, "upper_mark_eV": -1.7}, "La 4f": {"electrons_per_atom": 0.2, "centre_eV": -2.42, "lower_mark_eV": -4.5, "upper_mark_eV": -1.2}, "Co 3d": {"electrons_per_atom": 7.2, "centre_eV": -2.5, "lower_mark_eV": -5.0, "upper_mark_eV": -0.2}, "Sn 5s": {"electrons_per_atom": 0.6, "centre_eV": -7.12, "lower_mark_eV": -8.0, "upper_mark_eV": -4.3}, "Sn 5p": {"electrons_per_atom": 0.8, "centre_eV": -4.52, "lower_mark_eV": -5.5, "upper_mark_eV": -2.4}, "O 2p": {"electrons_per_atom": 5.0, "centre_eV": -2.77, "lower_mark_eV": -5.2, "upper_mark_eV": -1.2}}, "shares_within_0.3_eV_of_the_valence_band_top_percent": {"Co 3d": 66, "O 2p": 31, "La 5d": 1, "La 4f": 1, "the rest": 1}, "shares_within_0.3_eV_of_the_conduction_band_bottom_percent": {"Co 3d": 83, "La 4f": 5, "O 2p": 4, "La 5d": 3, "Sn 5s": 1, "the rest": 3}, "shares_of_the_highest_filled_state_percent": {"Co 3d": 50, "O 2p": 47, "La 5d": 1, "La 4f": 1, "the rest": 2}, "shares_of_the_lowest_empty_state_percent": {"Co 3d": 83, "La 4f": 7, "O 2p": 4, "Sn 5s": 3, "La 5d": 1, "the rest": 2}}, "structure": {"cell": {"a": 9.898, "b": 5.653, "c": 5.701, "beta": 124.74}, "sites": [["La", "4i", 0.2515, 0, 0.7672], ["Co", "2a", 0, 0, 0], ["Sn", "2d", 0, 0.5, 0.5], ["O", "4i", 0.2562, 0, 0.3584], ["O", "8j", 0.0586, 0.2506, 0.8058]], "relaxed_in": "r²SCAN+U (U = 2.3 eV on Co)", "starting_structure": "a calculated one from the Alexandria database"}, "ground_state": {"method": "r²SCAN+U", "program": "our DFT code", "energy_above_hull_meV_per_atom": 13, "magnetic_order": "antiferromagnetic"}, "notes_on_the_results": {"notes": ["The remaining notes are on the crystal's structure and ground state.", "The electrons with a U may settle in several states, and this is the lowest that a search found in this cell."]}, "run_times": {"this_property": ["Our DFT code, r²SCAN+U single point with density of states (20 atoms, 75 k-points, 700-point k-mesh for the density of states, spin-polarised): 5.1 min on 16 vCPUs (AMD EPYC)."]}}